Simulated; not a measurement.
{"layers_of": "OH", "formula": "HO", "series": "Only the coverage changes.", "face": "Mo(110)", "about": "Part of a network of reactions for the thermal atomic layer deposition of Mo on itself. The slab was cut from the crystal at rev-vdW-DF2's lattice (a = 3.149 Å), and is 6.7 Å thick, with its lowest 50% of atoms held. In rev-vdW-DF2's tests of this slab with Cl, CO and an adatom, a finer k-mesh than the energies' moved an energy of adsorption by up to 0.03 eV (1.5%), a wider cell (where the site was the same) by 0.02 eV (0.8%), and more held layers by 0.02 eV (0.9%), where the percentages are of those energies' mean size. ", "method": "Plane-wave PAW DFT in our DFT code. rev-vdW-DF2 made the structures and vibrations, from starts that learned potentials proposed, and r²SCAN+rVV10, optB88-vdW and RPBE are single points on those structures. optB88-vdW is close kin to rev-vdW-DF2, so their agreement shows little. RPBE has no dispersion, so it binds large fragments too weakly, to the slab and to each other. A star marks what is adsorbed. Energies are electronic, with no zero-point energy unless they say so. PET-MAD ran with D3 dispersion. The slab is Mo64, with its lowest 32 atoms held, in a cell of 1.12 nm² by 22.5 Å, with a dipole correction. Its k-mesh is 2×2 shifted for structures and 3×3 for energies, which are extrapolated from a Gaussian smearing of 0.2 eV. Each energy had a search for lower electronic states. rev-vdW-DF2's also tested for a magnet, and the other methods have spin only where it found one. Each layer is the lowest that was found with every copy whole and touching the slab, and with no atom of the slab over about 1.8 Å from its site. It has to repeat with the cell, so an order that doesn't fit is missed. Copies may not come within bonding distance, of about 1.25 single bonds, except by metal, Si or B atoms, or as bare P. Nothing here tests a layer against breaking up, or against a compound of the film.", "known_errors": ["Against 9 binding energies of H, O and small molecules on Ru, Rh and Ir, derived from measurements, the mean absolute error was 0.33 eV (29% of the mean size) in rev-vdW-DF2, 0.49 (43%) in r²SCAN+rVV10, 0.33 (29%) in optB88-vdW and 0.29 (25%) in RPBE. In rev-vdW-DF2, all of them were too strong. RPBE's error is mostly that of NH₃ and two alkanes, which it binds too weakly or not at all. In rev-vdW-DF2, 7 differences between them of over 0.2 eV (0.61 on average) were 25% off, and 100% had the right sign. So rev-vdW-DF2 missed our pass mark (0.2 eV and 25%, with differences under 50% off and 85% right in sign). Trends between faces are barely tested. No measured case had a halogen, a precursor or a large ligand, or was on Mo or a compound.", "Against the 7 densest layers seen in vacuum on Ru and Rh, the mean absolute error was 0.10 of a layer (17% of the mean size) in rev-vdW-DF2, 0.14 (23%) in r²SCAN+rVV10, 0.10 (17%) in optB88-vdW and 0.08 (14%) in RPBE. Ours end where one more molecule binds by under 30 kT, partly at assumed temperatures, and Cl's and Br's were 56% and 31% too dense in rev-vdW-DF2, though slow sticking may limit the measured ones. Against 2 measured falls of binding with coverage on Ru, the mean absolute error was 0.18 eV (41% of the mean size) in rev-vdW-DF2, 0.15 (34%) in r²SCAN+rVV10, 0.18 (40%) in optB88-vdW and 0.07 (16%) in RPBE. So rev-vdW-DF2 met our pass mark (20% in the layers, and 0.2 eV and 50% in the falls). No measured case was of a large ligand, or on Mo or a compound.", "For 42 random fragments and faces, a search twice as long from another seed differed by 0.010 eV a copy on average over 216 counts (4% of their mean change with coverage), and 0.24 at worst, where no atom of the slab had moved by over 0.8 Å. Where one had, it was 0.037 eV a copy on average over 69 counts (11% of their mean change with coverage), and 0.23 at worst.", "In 54 random cases with no spin in the narrower cells, VASP's r²SCAN+rVV10 gave the changes in a copy's mean energy with coverage within 0.011 eV of this program's on average (2.4% of their mean size), and 0.05 eV at worst."], "search": "At each count the learned potential PET-MAD began 80 to 112 relaxations, of ordered and random arrangements and of changes to the lowest. Another learned potential also ranked the lowest, with short anneals. DFT relaxed up to 4 of each count, and a lower one may exist.", "reaction": "H2O(g) → OH* + 0.5 H2(g)", "how_to_read": "A further copy's energy is the mean for those added since the row before. Structures have z from the clean slab's highest atom. Distances between copies leave out H. Only the last listed copy vibrates, with everything else still, and it needn't be a typical one.", "clean_face_in_rev-vdW-DF2": {"sides_Å": [[10.91, 0.0], [-3.64, 10.28]], "repeats_of_its_smallest_cell": 16, "work_function_eV": 4.84, "highest_atoms_Å": "Mo 0.00 0.00 -2.14; Mo -0.91 2.57 -2.14; Mo -1.82 5.14 -2.14; Mo -2.73 7.71 -2.14; Mo 2.73 0.00 -2.14; Mo 1.82 2.57 -2.14; Mo 0.91 5.14 -2.14; Mo 0.00 7.71 -2.14; Mo 5.45 0.00 -2.14; Mo 4.54 2.57 -2.14; Mo 3.64 5.14 -2.14; Mo 2.73 7.71 -2.14; Mo 8.18 0.00 -2.14; Mo 7.27 2.57 -2.14; Mo 6.36 5.14 -2.14; Mo 5.45 7.71 -2.14; Mo 0.91 1.28 0.00; Mo 0.00 3.86 0.00; Mo -0.91 6.43 0.00; Mo -1.82 9.00 0.00; Mo 3.64 1.29 0.00; Mo 2.73 3.86 0.00; Mo 1.82 6.43 0.00; Mo 0.91 9.00 0.00; Mo 6.36 1.29 0.00; Mo 5.45 3.86 0.00; Mo 4.54 6.43 0.00; Mo 3.64 9.00 0.00; Mo 9.09 1.29 0.00; Mo 8.18 3.86 0.00; Mo 7.27 6.43 0.00; Mo 6.36 9.00 0.00"}, "layers": [{"copies": 1, "per_nm²": 0.9, "each_further_copy_eV": {"rev-vdW-DF2": -1.41, "r²SCAN+rVV10": -1.56, "optB88-vdW": -1.47, "RPBE": -0.88, "range": "0.68 eV, 51% of their mean size (0.15 eV without RPBE)", "signs": "agree"}, "in_rev-vdW-DF2": {"copies_by_their_bonds": {"O to 3 Mo": 1}, "bonds_to_the_slab_Å": {"O–Mo": "2.14 to 2.23"}, "mean_bader_charge_e": -0.64, "work_function_eV": 4.45, "largest_move_of_a_slab_atom_Å": 0.11, "the_last_copy's_wavenumbers_cm-1": "244 268 412 554 595 3631", "structure_Å": "O 3.96 2.99 1.43; H 3.89 3.03 2.40"}}, {"copies": 3, "per_nm²": 2.7, "each_further_copy_eV": {"rev-vdW-DF2": -1.43, "r²SCAN+rVV10": -1.57, "optB88-vdW": -1.49, "RPBE": -0.9, "range": "0.67 eV, 50% of their mean size (0.14 eV without RPBE)", "signs": "agree"}, "mean_of_all_copies_eV": {"rev-vdW-DF2": -1.42, "r²SCAN+rVV10": -1.57, "optB88-vdW": -1.48, "RPBE": -0.89}, "in_rev-vdW-DF2": {"copies_by_their_bonds": {"O to 3 Mo": 3}, "bonds_to_the_slab_Å": {"O–Mo": "2.15 to 2.23"}, "to_the_nearest_other_copy_Å": "5.42", "mean_bader_charge_e": -0.65, "work_function_eV": 3.71, "largest_move_of_a_slab_atom_Å": 0.15, "the_last_copy's_wavenumbers_cm-1": "238 260 413 524 567 3642", "structure_Å": "O 4.89 8.12 1.43; H 4.84 8.15 2.40; O 1.24 2.97 1.43; H 1.20 3.00 2.40; O 6.67 3.00 1.46; H 6.60 3.05 2.43"}}, {"copies": 6, "per_nm²": 5.3, "each_further_copy_eV": {"rev-vdW-DF2": -1.31, "r²SCAN+rVV10": -1.46, "optB88-vdW": -1.36, "RPBE": -0.78, "range": "0.68 eV, 55% of their mean size (0.15 eV without RPBE)", "signs": "agree"}, "mean_of_all_copies_eV": {"rev-vdW-DF2": -1.37, "r²SCAN+rVV10": -1.51, "optB88-vdW": -1.42, "RPBE": -0.83}, "in_rev-vdW-DF2": {"copies_by_their_bonds": {"O to 3 Mo": 6}, "bonds_to_the_slab_Å": {"O–Mo": "2.13 to 2.27"}, "to_the_nearest_other_copy_Å": "3.14 to 4.04", "mean_bader_charge_e": -0.67, "work_function_eV": 2.81, "largest_move_of_a_slab_atom_Å": 0.21, "the_last_copy's_wavenumbers_cm-1": "238 270 403 459 547 3614", "structure_Å": "O 7.00 4.69 1.48; H 7.13 4.60 2.44; O 5.18 9.83 1.48; H 5.31 9.74 2.44; O 1.18 3.03 1.46; H 1.08 3.05 2.43; O -0.63 8.17 1.46; H -0.74 8.19 2.43; O 4.87 0.42 1.48; H 4.76 0.57 2.44; O 3.05 5.56 1.49; H 2.94 5.71 2.44"}}, {"copies": 9, "per_nm²": 8.0, "each_further_copy_eV": {"rev-vdW-DF2": -1.27, "r²SCAN+rVV10": -1.37, "optB88-vdW": -1.34, "RPBE": -0.81, "range": "0.56 eV, 47% of their mean size (0.10 eV without RPBE)", "signs": "agree"}, "mean_of_all_copies_eV": {"rev-vdW-DF2": -1.33, "r²SCAN+rVV10": -1.47, "optB88-vdW": -1.39, "RPBE": -0.83}, "in_rev-vdW-DF2": {"copies_by_their_bonds": {"O to 2 Mo": 6, "O to 3 Mo": 3}, "bonds_to_the_slab_Å": {"O–Mo": "2.11 to 2.28"}, "to_the_nearest_other_copy_Å": "2.64 to 3.05", "mean_bader_charge_e": -0.62, "work_function_eV": 3.37, "largest_move_of_a_slab_atom_Å": 0.22, "the_last_copy_is_bonded": "O to 3 Mo", "the_last_copy's_wavenumbers_cm-1": "234 280 421 526 568 3620", "structure_Å": "O 7.86 2.12 1.44; H 7.93 2.12 2.41; O 7.54 8.17 1.46; H 7.49 8.25 2.43; O -0.45 9.00 1.81; H -0.65 9.88 2.23; O 2.25 1.29 1.72; H 2.06 2.14 2.18; O 5.05 5.18 1.66; H 5.92 5.28 2.13; O 0.48 6.42 1.71; H 0.30 7.27 2.16; O -3.23 5.12 1.88; H -2.44 5.32 2.42; O 1.34 3.85 1.69; H 1.19 4.71 2.15; O 6.08 -0.42 1.44; H 6.08 -0.54 2.41"}}, {"copies": 12, "per_nm²": 10.7, "each_further_copy_eV": {"rev-vdW-DF2": -1.27, "r²SCAN+rVV10": -1.37, "optB88-vdW": -1.34, "RPBE": -0.76, "range": "0.61 eV, 51% of their mean size (0.10 eV without RPBE)", "signs": "agree"}, "mean_of_all_copies_eV": {"rev-vdW-DF2": -1.32, "r²SCAN+rVV10": -1.44, "optB88-vdW": -1.38, "RPBE": -0.81}, "in_rev-vdW-DF2": {"copies_by_their_bonds": {"O to 2 Mo": 12}, "bonds_to_the_slab_Å": {"O–Mo": "2.11 to 2.19"}, "to_the_nearest_other_copy_Å": "2.68 to 2.69", "mean_bader_charge_e": -0.59, "work_function_eV": 3.94, "largest_move_of_a_slab_atom_Å": 0.25, "the_last_copy's_wavenumbers_cm-1": "243 325 442 776 846 3401", "structure_Å": "O 4.79 9.01 1.69; H 4.67 9.87 2.17; O 4.79 1.30 1.69; H 4.67 2.15 2.17; O 1.15 3.87 1.69; H 1.04 4.73 2.17; O 8.42 6.44 1.69; H 8.31 7.30 2.17; O 3.39 6.47 1.71; H 3.55 7.30 2.22; O -0.25 9.05 1.71; H -0.08 9.87 2.22; O 10.66 1.33 1.71; H 10.82 2.16 2.22; O 7.03 3.90 1.71; H 7.19 4.73 2.22; O 7.72 9.02 1.82; H 7.54 9.87 2.28; O 7.72 1.31 1.82; H 7.54 2.16 2.28; O 4.09 3.88 1.82; H 3.90 4.73 2.28; O 0.45 6.45 1.82; H 0.27 7.30 2.28"}}, {"copies": 16, "per_nm²": 14.3, "each_further_copy_eV": {"rev-vdW-DF2": -0.89, "r²SCAN+rVV10": -1.06, "optB88-vdW": -0.93, "RPBE": -0.2, "range": "0.86 eV, 112% of their mean size (0.17 eV without RPBE)", "signs": "agree"}, "mean_of_all_copies_eV": {"rev-vdW-DF2": -1.21, "r²SCAN+rVV10": -1.35, "optB88-vdW": -1.26, "RPBE": -0.66}, "in_rev-vdW-DF2": {"copies_by_their_bonds": {"O to 2 Mo": 16}, "bonds_to_the_slab_Å": {"O–Mo": "2.12 to 2.15"}, "to_the_nearest_other_copy_Å": "2.73", "mean_bader_charge_e": -0.58, "work_function_eV": 3.7, "largest_move_of_a_slab_atom_Å": 0.16, "the_last_copy's_wavenumbers_cm-1": "216 371 452 738 843 3441", "structure_Å": "O 5.10 9.04 1.70; H 4.96 9.89 2.18; O 4.89 1.25 1.73; H 4.77 2.09 2.23; O 1.46 3.90 1.70; H 1.33 4.75 2.18; O -2.38 6.39 1.72; H -2.50 7.23 2.23; O 5.80 6.39 1.73; H 5.68 7.23 2.22; O -0.36 9.04 1.70; H -0.49 9.89 2.18; O 2.16 1.25 1.73; H 2.05 2.09 2.23; O -1.26 3.90 1.70; H -1.40 4.75 2.18; O -3.08 9.04 1.70; H -3.22 9.89 2.18; O 7.62 1.25 1.73; H 7.50 2.09 2.22; O 6.92 3.90 1.70; H 6.78 4.75 2.18; O 0.34 6.39 1.72; H 0.23 7.23 2.22; O 3.07 6.39 1.72; H 2.95 7.23 2.23; O 4.19 3.90 1.70; H 4.05 4.75 2.18; O -0.56 1.25 1.73; H -0.68 2.09 2.23; O 2.37 9.04 1.70; H 2.23 9.89 2.18"}}, {"copies": 17, "per_nm²": 15.2, "each_further_copy_eV": {"rev-vdW-DF2": 0.89, "r²SCAN+rVV10": 0.53, "optB88-vdW": 0.98, "RPBE": 1.99, "range": "1.46 eV, 133% of their mean size (0.45 eV without RPBE)", "signs": "agree"}, "mean_of_all_copies_eV": {"rev-vdW-DF2": -1.09, "r²SCAN+rVV10": -1.24, "optB88-vdW": -1.13, "RPBE": -0.5}, "in_rev-vdW-DF2": {"copies_by_their_bonds": {"O to 2 Mo": 12, "O to 3 Mo": 5}, "bonds_to_the_slab_Å": {"O–Mo": "2.02 to 2.24"}, "to_the_nearest_other_copy_Å": "2.35 to 2.71", "mean_bader_charge_e": -0.59, "work_function_eV": 3.17, "largest_move_of_a_slab_atom_Å": 0.29, "the_last_copy_is_bonded": "O to 3 Mo", "the_last_copy's_wavenumbers_cm-1": "306 360 467 591 609 3537", "structure_Å": "O -0.47 8.02 1.35; H -0.64 7.95 2.31; O 8.68 6.17 1.83; H 8.77 5.25 2.20; O 9.52 3.68 1.79; H 9.58 2.77 2.17; O 1.32 2.97 1.49; H 1.29 2.94 2.47; O 6.84 3.99 1.75; H 6.98 3.11 2.19; O 3.12 6.41 1.72; H 2.91 7.30 2.14; O -3.28 8.25 1.26; H -3.22 7.78 2.13; O 1.69 0.08 1.88; H 0.94 -0.15 2.45; O 0.50 10.43 1.83; H -0.40 10.28 2.21; O 10.27 1.17 1.82; H 9.93 0.31 2.18; O 7.64 1.36 1.73; H 7.84 0.51 2.19; O 2.40 8.77 1.85; H 2.20 9.54 2.42; O 5.87 6.52 1.81; H 5.96 5.67 2.30; O 3.93 4.05 1.75; H 3.63 4.94 2.09; O 5.10 9.16 1.76; H 5.24 8.29 2.20; O 5.16 2.15 1.11; H 5.00 2.01 2.07; O 0.48 5.56 1.40; H 0.35 5.52 2.37"}}], "denser_layers": "With 19 copies DFT's relaxations left no such layer: two copies came within bonding distance (7 starts). So the last row is where the search ended, and a real layer may saturate before or after it.", "lower_structures": ["In rev-vdW-DF2, with 17 in the cell, a start in which two copies came within bonding distance ended 1.85 eV a cell lower, so that layer is at best metastable."], "whether_the_methods_agree_on_further_copies": {"margin_eV": 0.05, "on_each_member's_sign": {"agree": 7, "disagree": 0}, "on_each_pair's_order": {"agree": 17, "disagree": 0, "too_close_to_tell": 4}}, "run_times": ["a search for a fragment's layers with the learned potential PET-MAD (114 atoms): 2,518 s on 16 vCPUs (AMD EPYC).", "anneals by molecular dynamics, and relaxations with a learned potential, and not DFT, 9 runs (66 to 104 atoms): 85 to 104 s each on one shared H100.", "relaxations with a learned potential, and not DFT, 9 runs (66 to 104 atoms): 1 to 2 s each on one shared H100.", "rev-vdW-DF2 relaxation of a slab in our DFT code, 37 runs (64 to 104 atoms): 29 to 496 s each on 16 vCPUs (AMD EPYC).", "rev-vdW-DF2 single point on a slab in our DFT code, with a search for lower electronic states, 9 runs (64 to 98 atoms): 19 to 296 s each on 16 vCPUs (AMD EPYC, Intel Xeon).", "r²SCAN+rVV10 single point on a slab in our DFT code, with a search for lower electronic states, 8 runs (64 to 98 atoms): 104 to 136 s each on 16 vCPUs (AMD EPYC).", "optB88-vdW single point on a slab in our DFT code, with a search for lower electronic states, 8 runs (64 to 98 atoms): 37 to 51 s each on 16 vCPUs (AMD EPYC).", "RPBE single point on a slab in our DFT code, with a search for lower electronic states, 8 runs (64 to 98 atoms): 26 to 46 s each on 16 vCPUs (AMD EPYC).", "rev-vdW-DF2 force constants of an adsorbate by finite differences in our DFT code, 7 runs (66 to 98 atoms): 130 to 175 s each on 16 vCPUs (AMD EPYC)."]}